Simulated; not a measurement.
{"step": "Al(N(CH3)2)2Cl* → Al(N(CH3)2)Cl* + N(CH3)2*", "face": "γ-TiAl(110)", "about": "Part of a network of reactions for the thermal atomic layer deposition of TiAl on itself. The slab was cut from the crystal at rev-vdW-DF2's lattice (a = 2.808, c = 4.064 Å), and is 8.4 Å thick, with its lowest 57% of atoms held and Al outermost. Its indices are those of the usual four-atom cell, whose a is √2 times that one. In rev-vdW-DF2 it had the lowest surface energy, by only 1 to 3%, of 8 endings of 5 low-index faces that aren't polar, each in its smallest cell, at chemical potentials midway between those of the film's equilibria with its two neighbouring solids. In rev-vdW-DF2's tests of this slab with Cl, CO and an adatom, a finer k-mesh than the energies' moved an energy of adsorption by up to 0.02 eV (1.3%), a wider cell (where the site was the same) by 0.02 eV (1.4%), and more held layers by 0.09 eV (6.0%), where the percentages are of those energies' mean size. The film is taken to be this form of the crystal, though it may grow in another, or be amorphous. The clean slab has no moment in rev-vdW-DF2, but r²SCAN+rVV10 has a magnetic state that is 5 meV an atom lower, which isn't used.", "method": "Plane-wave PAW DFT in our DFT code. rev-vdW-DF2 made the structures and vibrations, from starts that learned potentials proposed, and r²SCAN+rVV10, optB88-vdW and RPBE are single points on those structures. optB88-vdW is close kin to rev-vdW-DF2, so their agreement shows little, and RPBE has no dispersion, so it binds large fragments too weakly. A star marks what is adsorbed. Each fragment is alone in its cell on a clean face, where a film that grows is crowded and rough. Energies are electronic, with no zero-point energy unless they say so. The slab is Al48Ti36, with its lowest 48 atoms held, in a cell of 1.37 nm² by 25 Å, with a dipole correction. Its k-mesh is 2×2 shifted for structures and 3×3 for energies, which are extrapolated from a Gaussian smearing of 0.2 eV. Each energy had a search for lower electronic states. rev-vdW-DF2's also tested for a magnet, and the other methods have spin only where it found one. Wavenumbers are with the slab held still, so by the reduced mass the stretch of a bond to one of its atoms is too low, by up to about half where that atom is much the lighter. Reactants and products are each at their lowest found, and apart, from runs that aren't among those timed here. Free molecules and solids were relaxed in rev-vdW-DF2 too, in cells and meshes of their own, and each method has one cutoff for them and the slab. Atoms count as bonded within 1.22 times the sum of their covalent radii plus 0.1 Å, and hollows of different stacking aren't told apart.", "search": "The learned potential PET-MAD began 18 scans and 40 guesses with the bonds half made, and refined the lowest, which it also tried at 24 other places. Another learned potential climbed from 32 copies of the lowest tops. DFT tried 4 of the lowest paths, and a lower one may exist. Moves between sites and conformers are taken to be faster than the step. One calculator jumped between all these structures, which is the likely cause of any warning on its trajectory's energy.", "known_errors": ["Against 15 barriers of small molecules on Ru, Rh, Ir and NiAl, derived from measurements (three are those of functionals that match molecular beams, one of them RPBE), the mean absolute error was 0.41 eV (46% of the mean size) in rev-vdW-DF2, 0.50 (55%) in r²SCAN+rVV10, 0.35 (39%) in optB88-vdW and 0.16 (18%) in RPBE. On average rev-vdW-DF2 put the 7 from the gas 0.56 eV (77%) too low, the 5 splittings on the surface 0.29 eV (31%) too low and the 3 recombinations 0.28 eV (22%) too high. In rev-vdW-DF2, 29 differences between them of over 0.2 eV (0.87 on average) were 58% off, and 86% had the right sign. So rev-vdW-DF2 missed our pass mark (0.2 eV and 25%, with differences under 50% off and 85% right in sign). RPBE met it. Trends between faces are barely tested. No measured case had a halogen, a precursor or a large ligand, or was on Mo or a silicide.", "In all 26 whole reactions that were checked against tabulated enthalpies (of metal halides, carbonyls and RuO₄), all four methods put the way from the gaseous precursor to the film too far uphill, by a mean 1.6 to 1.9 eV a molecule (47% to 57% of the mean size). Their spread doesn't show this error, and how it's shared among the steps is unknown.", "A random 162 steps were searched again on PET-MAD alone, about three times as hard and from another seed. In rev-vdW-DF2 its top was over 0.1 eV lower (about 14% of a typical barrier) in 24, and that much higher in 11. Only 10 of the lower ones were converged saddles that lead to the products, and those were at most 0.5 eV lower.", "As a test of the program alone, VASP made r²SCAN+rVV10 single points on the same structures for 1099 steps of smaller fragments without spin. Its barriers differed from our DFT code's by a mean 0.004 eV (0.6% of their mean size), and by at most 0.03."], "outcome": "The top is a saddle that was converged on DFT's forces, with a negative curvature along its mode. DFT relaxations from its two sides gave the structures before and after it. Those could stop at 0.05 eV/Å, so either may be a shelf and no true minimum.", "top_above_the_reactants_eV": {"rev-vdW-DF2": 0.83, "r²SCAN+rVV10": 0.9, "optB88-vdW": 0.84, "RPBE": 0.82, "range": "0.08 eV, 9% of their mean size (0.07 eV without RPBE)"}, "top_above_the_free_molecule_eV": {"rev-vdW-DF2": -2.01, "r²SCAN+rVV10": -2.14, "optB88-vdW": -2.04, "RPBE": -0.59, "range": "1.55 eV, 91% of their mean size (0.13 eV without RPBE)", "signs": "agree"}, "reaction_energy_eV": {"rev-vdW-DF2": 0.13, "r²SCAN+rVV10": 0.19, "optB88-vdW": 0.17, "RPBE": 0.03, "range": "0.16 eV, 123% of their mean size (0.06 eV without RPBE)", "signs": "too near zero to tell"}, "rates": {"about": "By transition-state theory, at kT/h over the highest in free energy of the top and the two sides, with no tunnelling, diffusion or count of equivalent paths. Where two fragments meet, a constant is per site, and is to be multiplied by both coverages. The adsorbate's atoms vibrate harmonically on a rigid slab, with imaginary modes and those under 50 cm⁻¹ raised to that, which understates the entropy of what is loosely bound.", "°C": [200, 300, 400], "forward": {"rev-vdW-DF2_zero_point_change_to_the_top_eV": -0.05, "rev-vdW-DF2_prefactor_over_the_top_at_300_°C_per_s": "1.5e+13", "log10_rate_constant_per_s": {"rev-vdW-DF2": [4.8, 6.3, 7.4], "r²SCAN+rVV10": [4.0, 5.7, 6.8], "optB88-vdW": [4.7, 6.2, 7.3], "RPBE": [5.0, 6.4, 7.5], "range": [1.0, 0.7, 0.7], "range_without_RPBE": [0.8, 0.6, 0.6]}}, "backward": {"rev-vdW-DF2_zero_point_change_to_the_top_eV": -0.01, "rev-vdW-DF2_prefactor_over_the_top_at_300_°C_per_s": "2.5e+12", "log10_rate_constant_per_s": {"rev-vdW-DF2": [5.1, 6.4, 7.3], "r²SCAN+rVV10": [4.9, 6.2, 7.1], "optB88-vdW": [5.4, 6.6, 7.5], "RPBE": [4.2, 5.6, 6.6], "range": [1.2, 1.0, 0.9], "range_without_RPBE": [0.5, 0.4, 0.4]}}, "from_the_gas": {"about": "Of an ideal gas that is trapped at every collision, and then either leaves or takes this step, on 15 sites a nm².", "collisions_per_site_and_s_at_10_Pa": [6600.0, 6000.0, 5500.0], "log10_chance_per_collision": {"rev-vdW-DF2": [0.0, 0.0, 0.0], "r²SCAN+rVV10": [0.0, 0.0, 0.0], "optB88-vdW": [0.0, 0.0, 0.0], "RPBE": [-0.9, -1.8, -2.4], "range": [0.9, 1.8, 2.4], "range_without_RPBE": [0.0, 0.0, 0.0]}}}, "in_rev-vdW-DF2": {"apart": {"Al(N(CH3)2)2Cl*": "Al to 4 Al and 1 Ti; N to 1 Al (×2)", "Al(N(CH3)2)Cl*": "Al to 4 Al and 1 Ti; N to 1 Al", "N(CH3)2*": "N to 2 Al"}, "along_the_path": {"before": {"eV_against_the_top_on_the_structures_mesh": -0.52, "parting_Al1–N15_Å": 1.98, "bonded": "Al to 2 Al and 1 Ti; N to 1 Al (×2)"}, "top": {"eV_against_the_top_on_the_structures_mesh": 0.0, "parting_Al1–N15_Å": 2.96, "bonded": "Al to 4 Al and 1 Ti; N to 1 Al (×2)"}, "after": {"eV_against_the_top_on_the_structures_mesh": -0.62, "parting_Al1–N15_Å": 3.85, "bonded": "Al to 4 Al and 1 Ti; N to 1 Al; N to 2 Al"}}, "at_the_top": {"bonds_to_the_slab_Å": {"Al1–Ti(s)": [2.67], "Al1–Al(s)": [2.69, 2.8, 2.96, 3.13], "N6–Al(s)": [2.02], "N15–Al(s)": [1.9]}, "own_bonds_Å": {"Al1–N6": 1.97, "C2–N6": 1.48, "N6–C7": 1.48, "C11–N15": 1.46, "N15–C16": 1.46, "Al1–Cl20": 2.17}, "bader_charge_e": -1.43, "bader_charges_e": {"Al1": 1.07, "C2": 0.3, "N6": -1.52, "C7": 0.28, "C11": 0.33, "N15": -1.36, "C16": 0.32, "Cl20": -0.82}, "work_function_eV": {"clean": 4.29, "with_it": 4.15}, "d_band_centre_of_the_bonded_atoms_when_clean_eV": 1.13, "largest_move_of_a_slab_atom_Å": 0.26, "wavenumbers_cm-1": "114i 52 65 75 94 131 148 160 164 168 193 198 225 248 264 272 277 279 332 349 434 471 487 506 893 920 1022 1031 1065 1073 1097 1110 1118 1134 1206 1211 1383 1384 1403 1407 1411 1417 1425 1432 1434 1440 1448 1456 2813 2853 2878 2904 2906 2909 2947 2955 2979 2987 2992 3059", "structure_Å": "Al1 0.00 0.00 1.46; C2 2.44 0.83 3.02; H3 3.05 0.05 2.56; H4 2.02 0.44 3.97; H5 3.10 1.69 3.26; N6 1.36 1.26 2.11; C7 0.72 2.46 2.69; H8 0.34 2.24 3.69; H9 -0.11 2.80 2.05; H10 1.45 3.30 2.76; C11 3.03 -2.43 2.81; H12 2.90 -2.05 3.84; H13 3.88 -1.89 2.34; H14 3.32 -3.49 2.88; N15 1.82 -2.27 2.02; C16 0.74 -3.05 2.63; H17 -0.19 -2.97 2.06; H18 0.55 -2.70 3.67; H19 1.01 -4.13 2.70; Cl20 -1.29 -0.35 3.18; Ti(s) -0.12 -0.19 -1.20; Al(s) 1.88 -1.67 0.22; Al(s) -2.27 -1.58 -0.01; Al(s) 1.97 1.33 0.18; Al(s) -2.28 1.21 0.01"}}, "notes": ["No barrier was sought between the gas and its adsorbed state."], "run_times": ["a search for a fragment's poses with the learned potential PET-MAD (104 atoms): 842 s on 16 vCPUs (Intel Xeon).", "a search for a step's saddles with the learned potential PET-MAD (104 atoms): 1,683 s on 16 vCPUs (Intel Xeon).", "rev-vdW-DF2 search for a saddle and its ends in our DFT code, with the learned potential PET-MAD choosing the steps, 2 runs (104 atoms): 677 to 1,181 s each on 16 vCPUs (Intel Xeon).", "rev-vdW-DF2 relaxation of a slab in our DFT code (84 atoms): 24 s on 16 vCPUs (AMD EPYC).", "rev-vdW-DF2 single point on a slab in our DFT code, with a search for lower electronic states, 3 runs (84 to 104 atoms): 22 to 278 s each on 16 vCPUs (AMD EPYC).", "r²SCAN+rVV10 single point on a slab in our DFT code, with a search for lower electronic states, 2 runs (84 to 104 atoms): 85 to 164 s each on 16 vCPUs (AMD EPYC).", "optB88-vdW single point on a slab in our DFT code, with a search for lower electronic states, 2 runs (84 to 104 atoms): 35 to 195 s each on 16 vCPUs (AMD EPYC, Intel Xeon).", "RPBE single point on a slab in our DFT code, with a search for lower electronic states, 2 runs (84 to 104 atoms): 26 to 146 s each on 16 vCPUs (AMD EPYC, Intel Xeon).", "searches for saddles and their ends with a learned potential, and not DFT (104 atoms): 17 s on one shared H100.", "rev-vdW-DF2 force constants of an adsorbate by finite differences in our DFT code, 4 runs (104 atoms): 400 to 1,118 s each on 16 vCPUs (AMD EPYC, Intel Xeon)."]}